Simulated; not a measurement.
{"formula": "Ba2CeReO6", "space_group": "C2/m", "property": "refractive index and optical absorption", "method": {"name": "r²SCAN+U by independent particles, moved to HSE06's gap, without excitons, local fields, phonons or spin–orbit coupling", "program": "dft", "known_error": "We have no test on magnets, and in our tests on 54 other crystals with direct gaps over 1.2 eV, it missed the refractive index measured below the gap by 3% on average."}, "notes": ["Spin–orbit coupling, which is left out, may change the gap and this spectrum.", "The onsets share the error of HSE06's gap. In our one test on a magnet of a 4d or 5d metal HSE06's gap was about 2 eV wider than the measured one, and in 44 magnetic insulators of 3d metals it missed by 0.7 eV on average.", "The remaining notes are on the crystal's structure and ground state.", "The ground state's two gaps alone don't show whether spin–orbit coupling has inverted the bands.", "The magnetic orders were compared without spin–orbit coupling, which is strong on Re, and can change which is lowest.", "r²SCAN+U can choose the wrong magnetic order, or give one to a crystal that really has none."], "caution": "Some of these results are doubtful; see the notes after them.", "structure": {"cell": {"a": 10.404, "b": 5.998, "c": 6.019, "beta": 125.4}, "sites": [["Ba", "4i", 0.2495, 0, 0.7501], ["Ce", "2a", 0, 0, 0], ["Re", "2d", 0, 0.5, 0.5], ["O", "4i", 0.2646, 0, 0.2952], ["O", "8j", 0.0156, 0.2641, 0.7508]], "relaxed_in": "r²SCAN+U (U = 1 eV on Ce)", "starting_structure": "a calculated one, made by putting other elements into a structure from the Materials Project or the Crystallography Open Database and relaxing it with the learned potential PET-OMat"}, "values": {"refractive_index_at_long_wavelengths": 2.63, "electronic_permittivity": 6.93, "refractive_index_at_589_nm": 3.13, "refractive_index_at_589_nm_by_polarisation": {"nearly perpendicular to the bc plane": 2.74, "at 44° from c": 2.87, "at 44° from b": 4.17}, "birefringence_at_long_wavelengths": 0.104, "birefringence_at_589_nm": 1.426, "abbe_number": null, "onset_of_direct_absorption_at_1_per_μm_eV": 1.5, "onset_above_band_gap_eV": 0.15, "onset_of_direct_absorption_at_10_per_μm_eV": 1.58, "direct_absorption_at_589_nm_per_μm": 41, "efficiency_of_an_ideal_solar_cell_0.5_μm_thick_by_direct_absorption_percent": 28.0}, "ground_state": {"method": "r²SCAN+U", "program": "dft", "energy_above_hull_meV_per_atom": 10, "magnetic_order": "antiferromagnetic"}, "notes_on_the_results": {"notes": ["Every transition is moved up by 1.03 eV, which makes the least direct gap 1.37 eV, as in HSE06. The band gap in HSE06 is 1.35 eV, and without phonons nothing is absorbed between the two.", "The transition across r²SCAN+U's least direct gap is forbidden or nearly so: its Kane energy 2|p|²/m is under 0.01 eV. No transition at that point up to 3.0 eV higher has a mean Kane energy of 1 eV.", "Some polarisation reaches 1 per μm at 1.48 eV, and at 1.96 eV all of them do, a spread of 0.47 eV. The first polarisation lies nearly perpendicular to the bc plane and the last at 45° from c, 89° apart.", "Up to 8 eV, the mean ε₂, smoothed by 0.1 eV, has peaks of 11 at 2.1 eV, 4.0 at 3.3 eV, 4.4 at 5.6 eV and 4.7 at 6.6 eV.", "Light of 589 nm lies above the direct gap, so the index there is the real part of a complex one, which we haven't tested and which can change fast with the wavelength. The mean index doesn't rise from 656 nm to 486, where it is 3.64 and 1.29, so it has no Abbe number.", "Sunlight (AM1.5G) offers 34.7 mA/cm² above the band gap of 1.35 eV, of which a film 500 nm thick on a mirror, with no reflection at its front, absorbs 29.0. With only the radiative loss of a perfect absorber with that gap, a film's efficiency would be 28.0%. That is as uncertain as the absorption near the edge.", "The shift exceeds the gap that it corrects, so the strength of the absorption near the edge is uncertain. Where that absorption is strong, the index is uncertain too, even at long wavelengths. In a magnet one shift for all transitions is crude, and those within an ion's own shell, which colour many such crystals, are missing. If p, d or f levels of Re form a band edge, spin–orbit coupling mixes them, which can brighten a weak or forbidden transition, though not one that parity forbids, and can shrink the spread between polarisations. r²SCAN+U misplaces the f levels of Ce, so the transitions from or to them are unreliable.", "HSE06 can hold up moments and open a false gap in a compound of a 4d or 5d metal that is really a metal, as many ruthenates and molybdates are.", "The remaining notes are on the crystal's structure and ground state.", "The crystal has moments on Re, which has no U, and in our tests on such compounds the gap in r²SCAN+U was typically a third of HSE06's."]}, "run_times": {"this_property": ["HSE06 single point with band energies (20 atoms, 24 k-points, bands at 6 k-points, spin-polarised): 7.2 min on 16 vCPUs (AMD EPYC).", "r²SCAN+U single point with independent-particle optics, 2 runs (20 atoms, 120 k-points, spin-polarised): 2.0 min (1 k-point for the optics, 78 empty bands) and 52 min (118 empty bands, k·p interpolation between the k-points) on 16 vCPUs (AMD EPYC).", "Together these used 16 vCPU-hours."]}}